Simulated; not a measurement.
{"formula": "Cs4RbCuO2Se", "space_group": "P4/mmm", "property": "spin–orbit splittings at the band edges", "method": {"name": "r²SCAN with spin–orbit coupling", "program": "dft", "known_error": "In our tests on 11 semiconductors with no atom heavier than tellurium, r²SCAN's split-off energies were typically 5% under the measured ones (in Carrier and Wei, arXiv:cond-mat/0403409), while its gaps are usually too narrow, and its spin splittings have had only one test against measurement (Sakano et al., arXiv:1205.3005)."}, "notes": ["The bands, and so the gap, were made self-consistent with spin–orbit coupling, with no atom moved.", "The crystal has an inversion, which with time reversal keeps every level twofold, so no band's spins are split.", "The remaining notes are on the crystal's structure and ground state.", "r²SCAN binds monovalent Cu in oxides too weakly against divalent Cu and the metal, by about 0.1 eV for each Cu atom in our test against measurement. So it makes Cu₂O unstable against CuO and Cu, though the real one is stable.", "r²SCAN+rVV10 puts Cu's and Ag's filled d levels too high, so such a compound's gap is typically 0.6 to 1.1 eV too narrow, and can close."], "structure": {"cell": {"a": 5.835, "c": 9.039}, "sites": [["Cs", "4i", 0, 0.5, 0.2616], ["Rb", "1a", 0, 0, 0], ["Cu", "1b", 0, 0, 0.5], ["O", "2g", 0, 0, 0.3028], ["Se", "1c", 0.5, 0.5, 0]], "relaxed_in": "r²SCAN+rVV10", "starting_structure": "a calculated one from the Open Quantum Materials Database"}, "values": {"r²SCAN_gap_without_the_coupling_eV": 1.07, "r²SCAN_gap_with_the_coupling_eV": 1.05, "valence_top_at": "Z", "conduction_bottom_at": "Γ", "valence_spin_splitting_meV": 0, "valence_spin_splitting_coefficient_α_eV_Å": 0, "conduction_spin_splitting_meV": 0, "conduction_spin_splitting_coefficient_α_eV_Å": 0}, "ground_state": {"method": "r²SCAN+rVV10", "program": "dft", "energy_above_hull_meV_per_atom": 20, "magnetic_order": "none"}, "notes_on_the_results": {"notes": ["Without the coupling, neither edge is a threefold level that lies clear of the other bands, so no split-off energy is given."]}, "run_times": {"this_property": ["r²SCAN single point, 2 runs (9 atoms): 10 s (36 k-points) and 16 s (128 k-points) on 4 vCPUs (Intel Xeon).", "r²SCAN single point with band energies, 4 runs (9 atoms, 36 k-points): from 11 s (bands at 9 k-points) to 24 s (bands at 64 k-points) on 4 vCPUs (Intel Xeon), summing to 62 s.", "r²SCAN+SOC single point with band energies (9 atoms, 36 k-points, with a search for the band edges over many further k-points): 9 s on 16 vCPUs (Intel Xeon).", "Together these used 8.3 vCPU-minutes."]}}